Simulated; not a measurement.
{"formula": "Ba2MgBi2", "space_group": "Cmc2_1", "property": "point defect", "of": {"defect": "interstitial Ba"}, "method": {"name": "DD-RSH-CAM supercell at one k-point, with the atoms held where r²SCAN+rVV10 left them after a search in PBEsol, and corrected for its size", "program": "VASP 6.6.1, with our DFT code for the band gap and the permittivities, and pydefect 0.10.1 for the correction"}, "notes": ["Charges from +2 to 0 were calculated, in a supercell of 50 atoms whose images lie 12.9 Å apart. There, at one mean-value k-point, away from Γ, VASP relaxed six defect structures with PBEsol, and then, with r²SCAN+rVV10, the best at each charge that the defect held. A relaxation stops, often at its first step in the second functional, once it is predicted to gain under 4 meV more in the first or 8 meV in the second, and that gain is counted. One that runs out of steps may have up to 50 meV left. The size correction (after Kumagai and Oba) uses a static permittivity of 16.1 to 16.4 by axis.", "Only its likeliest places were calculated, so a lower one may have been missed. Only the nearest neighbours are listed, so longer bonds may be left out.", "A shallow level's depth isn't the hybrid's own, since the model takes its mass and permittivity from the study in r²SCAN.", "The remaining notes are on the crystal's structure and ground state.", "The ground state's two gaps alone don't show whether spin–orbit coupling has inverted the bands.", "Without spin–orbit coupling, the gap in r²SCAN+rVV10 of a compound of Pb, Bi or Po can be far wider than the real one, as it is in PbTe and Bi₂Te₃.", "With spin–orbit coupling a gap in r²SCAN+rVV10 is usually too narrow, unless the bands are inverted, so it needn't be nearer the real one than the gap without."], "caution": "Some of these results are doubtful; see the notes after them.", "values": {"host_band_gap_eV": 1.06, "stable_charges": [2, 1, 0], "further_charges_may_be_stable": true, "transition_levels": [{"charges": "+2/+1", "above_valence_band_eV": 1.02, "below_conduction_band_eV": 0.03, "kind": "shallow donor"}, {"charges": "+1/0", "above_valence_band_eV": 1.06, "below_conduction_band_eV": 0.0, "kind": "shallow donor"}]}, "structure": {"cell": {"a": 4.996, "b": 18.659, "c": 8.538}, "sites": [["Ba", "4a", 0, 0.0325, 0], ["Ba", "4a", 0, 0.205, 0.3254], ["Mg", "4a", 0, 0.4076, 0.148], ["Bi", "4a", 0, 0.1686, 0.7278], ["Bi", "4a", 0, 0.4372, 0.7929]], "relaxed_in": "r²SCAN+rVV10", "starting_structure": "a calculated one from the Open Quantum Materials Database"}, "ground_state": {"method": "r²SCAN+rVV10", "program": "our DFT code", "energy_above_hull_meV_per_atom": 0, "magnetic_order": "none"}, "notes_on_the_results": {"notes": ["VASP then ran DD-RSH-CAM on two of the defect's structures and on the perfect cell, with the atoms held. Those are the states that were stable in r²SCAN or might become so, and the hybrid hasn't tested any other charge. The valence-band top is the perfect cell's highest level, moved by r²SCAN's step from its k-point to the true top, and the gap of 1.1 eV is DD-RSH-CAM's by our DFT code. These values leave out spin–orbit coupling, which narrows the ground state's gap by 0.42 eV. DD-RSH-CAM's share of exact exchange falls from 100% at short range to 10% at long range, which is the inverse of the crystal's electronic permittivity, and is half way between at 0.4 Å.", "As the Fermi level rises through the gap, the defect's charge goes from +2 to +1, then 0. (+2/+1) is shallow: no deeper state of its electron was found, and a hydrogen-like model with a calculated band mass of 0.16 free-electron masses binds it by roughly 0.034 eV. (+1/0) is shallow: no deeper state of its electron was found, and a hydrogen-like model with a calculated band mass of 0.16 free-electron masses binds it by under 0.01 eV. No negative state was found to be stable in the gap.", "Counting from the valence-band top, the study from r²SCAN+rVV10's energies, in HSE06's gap of 1.0 eV, has (+2/+1) shallow, about 0.034 eV from the conduction-band bottom by a hydrogen-like model; (+1/0) shallow, under 0.01 eV from the conduction-band bottom by a hydrogen-like model.", "At a charge of +2, it has 4 Bi at 3.36 to 3.46 Å, 4 Ba at 3.57 to 4.10 Å and 1 Mg at 3.63 Å, and one Ba atom has moved 1.3 Å away from it.", "In DD-RSH-CAM some of the charge is in a band at a charge of +1, so that state is left out.", "No run was made at a negative charge, since the search stops where PBEsol shows no level of the defect's own for more electrons, so such a state isn't ruled out.", "These further numbers aren't settled. A state at a charge of +1 isn't counted, since some of the charge is in a band. If it is counted, then by DD-RSH-CAM's own states, at +2 and +1, (+2/+1) lies 0.02 eV below the conduction-band bottom. The energy of so spread an electron depends on the cell. At its one k-point, the perfect crystal's lowest empty level lies 0.45 eV above the conduction-band bottom, and the electron gains up to 0.15 eV by exchange with itself.", "Another form of this crystal is 3 meV per atom lower, so this one may be unstable to a distortion that this supercell can't hold."], "on_the_method": {"known_error": "This sort of defect wasn't checked systematically, but donors' levels deeper than 0.1 eV were 0.4 eV from measured ones on average, and anion vacancies' 0.2 eV."}}, "run_times": {"this_property": ["Our DFT code, r²SCAN DFPT permittivity and Born charges with their ground state (10 atoms, 60 k-points, 540-point k-mesh for the density and further k-points of its own for the field's response): 2.7 min on 16 vCPUs (AMD EPYC).", "Our DFT code, RPA@r²SCAN dielectric matrix at one q-point with its ground state (10 atoms, 3 k-points, 1,660 empty bands, 150 eV screening cutoff): 70 s on 16 vCPUs (AMD EPYC).", "Our DFT code, DD-RSH-CAM single point (10 atoms, 48 k-points): 2.0 min on 32 vCPUs (Intel Xeon).", "Our DFT code, DD-RSH-CAM's screened stand-in single point with band energies (10 atoms, 48 k-points, bands at 2 k-points): 3.2 min on 32 vCPUs (Intel Xeon).", "Our DFT code, r²SCAN single point, 2 runs (10 atoms): 17 s (24 k-points) and 34 s (144 k-points) on 4 vCPUs (AMD EPYC).", "Our DFT code, r²SCAN single point with band energies (10 atoms, 60 k-points, bands at 102 k-points): 25 s on 16 vCPUs (AMD EPYC).", "Our DFT code, r²SCAN single point with band energies (10 atoms, 60 k-points, bands at 11 k-points): 23 s on 4 vCPUs (AMD EPYC).", "Our DFT code, HSE06 single point with band energies (10 atoms, 48 k-points, bands at 2 k-points): 2.0 min on 32 vCPUs (AMD EPYC).", "Our DFT code, r²SCAN single point with band energies (10 atoms, 48 k-points, bands at 4 k-points): 14 s on 4 vCPUs (Intel Xeon).", "Our DFT code, r²SCAN DFPT Γ-point phonons, permittivity and Born charges with their ground state (10 atoms, 60 k-points, 540-point k-mesh for the density and further k-points of its own for the field's response): 3.2 min on 16 vCPUs (AMD EPYC).", "pydefect, finite-size charge corrections, 7 runs: 2 to 3 s each on 4 vCPUs (AMD EPYC), summing to 16 s.", "Its runs, timed or not, include those on the perfect crystal, and the semilocal search for the defect's structures."]}}